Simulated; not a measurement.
{"fragment": "SiHCl3", "formula": "SiHCl3", "covered_by": "Cl*, 14 in the cell, or 9.1 a nm²", "face": "NbSi₂(10-12)", "about": "Part of a network of reactions for the thermal atomic layer deposition of NbSi2 on itself. The slab was cut from the crystal at rev-vdW-DF2's lattice (a = 4.810, c = 6.607 Å), and is 7.6 Å thick, with its lowest 52% of atoms held and Si outermost. In rev-vdW-DF2 it had the lowest surface energy, by only 1 to 3%, of 24 endings of 6 low-index faces that aren't polar, each in its smallest cell, at chemical potentials midway between those of the film's equilibria with its two neighbouring solids. In rev-vdW-DF2's tests of this slab with Cl, CO and an adatom, a finer k-mesh than the energies' moved an energy of adsorption by up to 0.006 eV (0.5%), a wider cell (where the site was the same) by 0.01 eV (1.0%), and more held layers by 0.03 eV (2.5%), where the percentages are of those energies' mean size.", "method": "Plane-wave PAW DFT in our DFT code. rev-vdW-DF2 made the structures and vibrations, from starts that learned potentials proposed, and r²SCAN+rVV10, optB88-vdW and RPBE are single points on those structures. optB88-vdW is close kin to rev-vdW-DF2, so their agreement shows little. RPBE has no dispersion, so it binds large fragments too weakly, to the slab and to each other. A star marks what is adsorbed. Energies are electronic, with no zero-point energy unless they say so. PET-MAD ran with D3 dispersion. The slab is Nb27Si60, with its lowest 45 atoms held, in a cell of 1.53 nm² by 27.5 Å, with a dipole correction. Its k-mesh is 2×2 shifted for structures and 3×3 shifted for energies, which are extrapolated from a Gaussian smearing of 0.2 eV. Each energy had a search for lower electronic states. rev-vdW-DF2's also tested for a magnet, and the other methods have spin only where it found one. In a bond or a structure the slab's atoms are marked (s) and the layer's (l), and z is from the slab's highest atom under the layer alone. Atoms count as bonded within 1.22 times the sum of their covalent radii plus 0.1 Å, and hollows of different stacking aren't told apart. Wavenumbers are with the slab held still, so by the reduced mass the stretch of a bond to one of its atoms is too low, by up to about half where that atom is much the lighter. The layer is held still too, so the stretch of a heavy atom's bond to one of its light atoms can be several times too low. The layer's copies are spectators, and whatever the equation names is added to them. Every structure has that same count, which stay whole on the slab but are arranged anew, and its energy is taken against the layer alone, as its own search arranged it, which needn't be the lowest way. What is added can squeeze the spectators into the rest of a small cell, which can cost more than on a wide face at this coverage. Only a metal atom that is added, bare or in a complex, may bond to spectators, and not if one of its ligands is their like. Any other bond to one counts as another species, and so as another step. Whether such a layer would form, or last at a process's temperature, isn't tested here.", "the_layer_alone_in_rev-vdW-DF2": {"copies_by_their_bonds": {"Cl to 1 Nb and 1 Si": 9, "Cl to 1 Si": 4, "Cl to 2 Nb": 1}, "it_rebuilds_the_face": "It moves atoms of the slab by up to about 1.6 Å."}, "known_errors": ["Against 9 binding energies of H, O and small molecules on Ru, Rh and Ir, derived from measurements, the mean absolute error was 0.33 eV (29% of the mean size) in rev-vdW-DF2, 0.49 (43%) in r²SCAN+rVV10, 0.33 (29%) in optB88-vdW and 0.29 (25%) in RPBE. In rev-vdW-DF2, all of them were too strong. RPBE's error is mostly that of NH₃ and two alkanes, which it binds too weakly or not at all. In rev-vdW-DF2, 7 differences between them of over 0.2 eV (0.61 on average) were 25% off, and 100% had the right sign. So rev-vdW-DF2 missed our pass mark (0.2 eV and 25%, with differences under 50% off and 85% right in sign). Trends between faces are barely tested. No measured case had a halogen, a precursor or a large ligand, or was on Mo or a compound.", "That check is of clean faces. Among spectators only two values were checked, water's binding among O on Ru and CO's barrier to burning among O on Rh (with 0.44 of a layer, against the measured 0.5), and the mean absolute error was 0.18 eV (20% of the mean size) in rev-vdW-DF2, 0.33 (37%) in r²SCAN+rVV10, 0.18 (21%) in optB88-vdW and 0.27 (30%) in RPBE. These are too few for a pass.", "A lower arrangement may exist. A fragment that is no step's reactant has seldom had such a start.", "Of 161 random states and tops on covered faces, a search twice as long from another seed found one lower by over 0.1 eV for 29 (18%), by 1.12 eV at most, and only a higher one for 25. It found one for 1 of the 2 that had none.", "In 14 random cases with no spin in the narrower cells, VASP's r²SCAN+rVV10 gave the saddles' heights over their two ends within 0.008 eV of this program's on average (1.0% of their mean size), and 0.04 eV at worst."], "search": "The learned potential PET-MAD relaxed 112 starts, and then 64 changes to the lowest. The starts brought the free molecule down onto the layer or into a hole in it, or took its poses from the clean face, so a lower form may lie behind a barrier. Some were set aside, as one of the slab's atoms left its site (1 start). Another learned potential relaxed the lowest again. DFT relaxed 4 of the proposed structures.", "reaction": "SiHCl3(g) → SiHCl3*", "its_energy_eV": {"covered": {"rev-vdW-DF2": -0.35, "r²SCAN+rVV10": -0.38, "optB88-vdW": -0.49, "RPBE": 0.26, "range": "0.75 eV, 203% of their mean size (0.14 eV without RPBE)", "signs": "differ, but only by RPBE's"}, "clean": {"rev-vdW-DF2": -0.4, "r²SCAN+rVV10": -0.4, "optB88-vdW": -0.5, "RPBE": 0.21}}, "rise_from_the_clean_face_eV": {"rev-vdW-DF2": 0.04, "r²SCAN+rVV10": 0.03, "optB88-vdW": 0.01, "RPBE": 0.05, "range": "0.04 eV, of values near zero (0.03 eV without RPBE)", "signs": "too near zero to tell"}, "in_rev-vdW-DF2": {"bonded": "it lies clear of the slab", "bonded_on_the_clean_face": "no bond to the slab", "bonds_to_the_slab_Å": "none, and the nearest contact is 3.78 Å", "own_bonds_Å": {"Cl1–Si2": 2.05, "Si2–H3": 1.47, "Si2–Cl4": 2.04, "Si2–Cl5": 2.05}, "bader_charge_e": 0.0, "bader_charges_e": {"Cl1": -0.73, "Si2": 2.8, "H3": -0.62, "Cl4": -0.73, "Cl5": -0.73}, "work_function_eV": {"the_layer_alone": 5.48, "with_it": 5.66}, "wavenumbers_cm-1": "16 20 24 35 52 59 165 168 237 465 563 572 764 782 2253", "to_the_nearest_spectators_Å": ["Si2–Cl(l) 3.68", "Cl5–Cl(l) 3.72", "Cl1–Cl(l) 3.75"], "structure_Å": "Cl1 0.00 0.00 4.24; Si2 1.91 -0.62 3.82; H3 1.99 -1.05 2.42; Cl4 2.41 -2.17 5.04; Cl5 3.19 0.95 4.14; Cl(l) 1.08 1.41 0.87; Cl(l) 4.13 0.75 0.54; Cl(l) -0.81 -1.94 1.14"}, "doubts": ["Some of these results are doubtful; see the notes after them."], "notes_on_the_results": {"doubts": ["SiHCl3*, with the layer, moves an atom of the slab by about 1.62 Å, so it doesn't simply lie on the face as that was cut.", "In rev-vdW-DF2 1 of 4 starts of SiHCl3* didn't stay as they were. The lowest of those moved an atom of the surface by 2.3 Å, 0.38 eV below the given state, which may be short-lived.", "In rev-vdW-DF2 3 of 5 starts of SiHCl3* on the clean face didn't stay as they were. The lowest of those became SiCl3* + H*, 0.62 eV below the given state, which may be short-lived."]}, "run_times": ["a search for a fragment's layers with the learned potential PET-MAD (107 atoms): 3,596 s on 16 vCPUs (AMD EPYC).", "anneals by molecular dynamics, and relaxations with a learned potential, and not DFT (101 atoms): 86 s on one shared H100.", "relaxations with a learned potential, and not DFT, 2 runs (101 to 106 atoms): 1 s each on one shared H100.", "rev-vdW-DF2 relaxation of a slab in our DFT code, 9 runs (101 to 106 atoms): 73 to 691 s each on 16 vCPUs (AMD EPYC, Intel Xeon).", "rev-vdW-DF2 single point on a slab in our DFT code, with a search for lower electronic states, 6 runs (101 to 106 atoms): 25 to 909 s each on 16 vCPUs (AMD EPYC, Intel Xeon).", "a search for a fragment's poses with the learned potential PET-MAD (92 atoms): 611 s on 16 vCPUs (AMD EPYC).", "a search for a fragment's poses among spectators with the learned potential PET-MAD (106 atoms): 738 s on 16 vCPUs (Intel Xeon).", "r²SCAN+rVV10 single point on a slab in our DFT code, with a search for lower electronic states, 3 runs (101 to 106 atoms): 157 to 313 s each on 16 vCPUs (AMD EPYC, Intel Xeon).", "optB88-vdW single point on a slab in our DFT code, with a search for lower electronic states, 3 runs (101 to 106 atoms): 51 to 201 s each on 16 vCPUs (AMD EPYC, Intel Xeon).", "RPBE single point on a slab in our DFT code, with a search for lower electronic states, 3 runs (101 to 106 atoms): 39 to 47 s each on 16 vCPUs (AMD EPYC).", "rev-vdW-DF2 force constants of an adsorbate by finite differences in our DFT code (106 atoms): 665 s on 16 vCPUs (Intel Xeon)."]}